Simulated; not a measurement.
{"formula": "Ba2NdIrO6", "space_group": "Fm-3m", "property": "magnetic ordering temperature, exchange couplings and magnons", "method": {"name": "r²SCAN linear response, with a classical Monte Carlo", "program": "Our DFT code and UppASD 6.0.2"}, "notes": ["These values belong to the calculated collinear order, which may well not be the real one, and another order would have others.", "The spins are turned slightly, with all the electrons free to relax, and the energy is mapped on E = −Σ J e·e over pairs of unit vectors, so a positive J favours parallel spins.", "The Curie–Weiss temperature is much rougher than an ordering temperature, and can have the wrong sign where couplings compete.", "A coupling's neighbours are the number of such pairs that an atom of its first site has, on average.", "The values leave out spin–orbit coupling.", "The remaining notes are on the crystal's structure and ground state.", "Nd is calculated as trivalent, with its 4f electrons held in the core, so their moment and levels are left out. Its PAW file is pslibrary's, regenerated with an added f projector that was set by agreement with VASP.", "Without a U, r²SCAN can turn an insulating oxide or halide with moments into a metal.", "The ground state's values with spin–orbit coupling are our DFT code's without it, plus the changes that VASP finds in r²SCAN, since our DFT code can't add it with our PAW files that hold 4f electrons in the core.", "The magnetic orders were compared without spin–orbit coupling, which is strong on Ir, and can change which is lowest.", "r²SCAN can give a metal moments that are too large, or that the real one lacks, and can choose the wrong order."], "caution": "Some of these results are doubtful; see the notes after them.", "values": {"curie_temperature_without_4f_moments_K": 272, "mean_field_temperature_without_4f_moments_K": 350, "curie_weiss_temperature_without_4f_moments_K": 350, "model_keeps_the_order": true, "magnon_bandwidth_meV": 125, "spin_wave_stiffness_meV_Å2": 482, "exchange_stiffness_pJ_per_m": 2.5, "mean_spins_with_what_they_induce_μB": {"Ir": 2.0}, "chief_couplings": [{"pair": "Ir–Ir", "distance_Å": 6.02, "neighbours": 12, "J_meV": 8.0}, {"pair": "Ir–Ir", "distance_Å": 8.52, "neighbours": 6, "J_meV": -0.28}, {"pair": "Ir–Ir", "distance_Å": 10.43, "neighbours": 24, "J_meV": -0.19}]}, "structure": {"cell": {"a": 8.52}, "sites": [["Ba", "8c", 0.25, 0.25, 0.25], ["Nd", "4a", 0, 0, 0], ["Ir", "4b", 0.5, 0.5, 0.5], ["O", "24e", 0.2701, 0, 0]], "relaxed_in": "r²SCAN", "starting_structure": "a calculated one from the Materials Project"}, "ground_state": {"method": "r²SCAN", "program": "our DFT code", "energy_above_hull_meV_per_atom": 0, "magnetic_order_without_4f_moments": "ferromagnetic"}, "notes_on_the_results": {"notes": ["An oxide or a halide without a gap is often a false metal, whose couplings can be far from the real crystal's.", "In this calculation it is a metal. The moment on O (0.13 μB) counts as induced, and not as a spin. Induced moments are by Hirshfeld's partitioning. The 4f spins of Nd are left out, since those electrons are held in the core. So these results are for the other spins alone. In the real crystal the 4f spins couple to those, which can change the order, its temperature and its magnons, most where the other spins' own couplings are weak.", "All of one atom's couplings add up to: Ir +90.4 meV. The model fades them out between 12 and 24 Å, and each sum is of the faded ones, though the chief couplings are given whole.", "In the model this order is stable against every small turn, so no spiral, canting or other order lies lower.", "The magnons are from linear spin-wave theory without anisotropy. The higher magnons would be broadened by the electrons' spin flips.", "The response is on a k-mesh of 512 points, with a smearing of 0.1 eV.", "A metal's distant couplings converge slowly. In our test on 142 metals of up to 16 atoms, by the force theorem, a k-mesh 1.5 times as fine, with the couplings faded out by 36 Å, changed the mean-field temperature by a median 1%. It changed those stiffnesses and magnon speeds that we would give as values by a median 3%, and one in ten by over 14%, and it reversed the order's stability against small turns in 9 of the metals.", "The remaining notes are on the crystal's structure and ground state.", "The Ir ions lie on a symmetry axis and, by a rough count from the net moment, may have their d level partly filled. Uniform strains that split it led to no clearly lower state, but no run started from a Jahn–Teller distortion that alternates from ion to ion. So r²SCAN could have missed a gap that needs such a distortion, or an order of the orbitals or charges.", "By the formula's charges, its Ir has four 5d electrons, and in an octahedron spin–orbit coupling usually leaves such an ion with no moment (J = 0). So the real crystal may well have no moments on Ir, and no order of them. In our tests K₂OsBr₆ and Ba₂YIrO₆ kept their moments even with the coupling, though both are really non-magnetic (Warzanowski et al., doi:10.1103/PhysRevB.108.125120, 2023; and Hammerath et al., arXiv:1707.06027, 2017)."]}, "run_times": {"this_property": ["Our DFT code, r²SCAN single point with exchange couplings (10 atoms, 8×8×8 k-mesh, spin-polarised): 6.1 min on 4 vCPUs (Intel Xeon).", "UppASD, classical Heisenberg Monte Carlo temperature scan with the model's ground state and spin waves (1 spin and 184 couplings per cell, supercells of some thousands of spins): 2.6 min on 2 vCPUs (AMD EPYC).", "Together these used 30 vCPU-minutes."]}}